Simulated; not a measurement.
{"formula": "Cs2Mo3O9(TeO3)", "space_group": "P6_3", "property": "Bader charges", "method": {"name": "r²SCAN, with Bader's analysis of the density", "program": "our DFT code", "known_error": "In our tests on over 100 crystals, our DFT code's and VASP's mean charges of an element differed by 0.01 e in the median, and by about 0.3 e at most, in perchlorates, where our DFT code's match a calculation with all the electrons."}, "notes": ["Sites are numbered by element in the order of the structure's list, and are given only where an element's atoms differ by 0.05 e or more.", "A Bader charge is not an oxidation state: in a salt it's usually smaller, and in an alloy it also counts how the atoms share the space.", "Our own script averages the atoms' charges, and gives any maximum of the density on a bond between two like atoms of a non-metal or metalloid to those atoms.", "The values leave out spin–orbit coupling.", "The remaining notes are on the crystal's structure and ground state.", "In a wide-gap oxide of Ti, V, Nb, Ta, Mo or W, the gap in r²SCAN is typically 0 to 15% below the measured edge of absorption, by our tests."], "values": {"mean_charges_e": {"Cs": 0.92, "Mo": 2.83, "Te": 2.41, "O": -1.06}, "charges_of_unlike_sites_e": {"O1": -1.05, "O2": -1.22, "O3": -1.05, "O4": -0.92}, "mean_basin_volumes_Å3": {"Cs": 35.9, "Mo": 8.9, "Te": 17.3, "O": 14.8}}, "structure": {"cell": {"a": 7.426, "c": 12.295}, "sites": [["Cs", "2b", "1/3", "2/3", 0], ["Cs", "2b", "1/3", "2/3", 0.3637], ["Mo", "6c", 0.1349, 0.3388, 0.6636], ["Te", "2a", 0, 0, 0.4276], ["O", "6c", 0.0894, 0.5452, 0.6251], ["O", "6c", 0.1159, 0.8579, 0.4999], ["O", "6c", 0.1236, 0.8737, 0.1749], ["O", "6c", 0.1853, 0.796, 0.7991]], "relaxed_in": "r²SCAN", "starting_structure": "a measured one from the Crystallography Open Database"}, "ground_state": {"method": "r²SCAN", "program": "our DFT code", "energy_above_hull_meV_per_atom": 0, "magnetic_order": "none"}, "run_times": {"this_property": ["Our DFT code, r²SCAN single point with Bader charges (36 atoms, 75 k-points): 20 s on 16 vCPUs (AMD EPYC)."]}}